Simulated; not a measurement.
{"formula": "AgMoO2(AsO4)", "space_group": "P2_12_12_1", "property": "spin–orbit splittings at the band edges", "method": {"name": "r²SCAN with spin–orbit coupling", "program": "dft", "known_error": "In our tests on 11 semiconductors with no atom heavier than tellurium, r²SCAN's split-off energies were typically 5% under the measured ones (in Carrier and Wei, arXiv:cond-mat/0403409), while its gaps are usually too narrow, and its spin splittings have had only one test against measurement (Sakano et al., arXiv:1205.3005)."}, "notes": ["The bands, and so the gap, were made self-consistent with spin–orbit coupling, with no atom moved.", "Coordinates of k are in the reciprocal axes of the conventional cell.", "The remaining notes are on the crystal's structure and ground state.", "r²SCAN puts Cu's and Ag's filled d levels too high, so such a compound's gap is typically 0.8 to 1.5 eV too narrow, and can close."], "values": {"r²SCAN_gap_without_the_coupling_eV": 2.16, "r²SCAN_gap_with_the_coupling_eV": 2.05, "valence_top_at": "near k = (0.42, 0.17, 0)", "conduction_bottom_at": "zone-boundary point k = (0.5, 0.5, 0)", "valence_spin_splitting_meV": 23, "valence_spin_splitting_coefficient_α_eV_Å": 0.12, "conduction_spin_splitting_meV": 0}, "structure": {"cell": {"a": 6.547, "b": 7.494, "c": 10.044}, "sites": [["Ag", "4a", 0.0154, 0.1459, 0.5059], ["Mo", "4a", 0.2376, 0.7036, 0.3191], ["As", "4a", 0.2444, 0.7084, 0.6606], ["O", "4a", 0.0374, 0.8436, 0.6665], ["O", "4a", 0.0541, 0.1482, 0.1681], ["O", "4a", 0.2294, 0.9114, 0.3887], ["O", "4a", 0.2484, 0.4107, 0.02], ["O", "4a", 0.2405, 0.7483, 0.1491], ["O", "4a", 0.2487, 0.5827, 0.7985]], "relaxed_in": "r²SCAN", "starting_structure": "a calculated one from the Materials Project"}, "ground_state": {"method": "r²SCAN", "program": "dft", "energy_above_hull_meV_per_atom": 0, "magnetic_order": "none"}, "notes_on_the_results": {"notes": ["Without the coupling, neither edge is a threefold level that lies clear of the other bands, so no split-off energy is given.", "Spins at the valence edge: the band's two branches lie 23 meV apart. The edge lies 0.161 Å⁻¹ from the zone-boundary point k = (0.5, 0, 0), where time reversal makes them meet, and 5.2 meV higher than the band there. Near that point they part by 2αk, with a linear coefficient α of 0.12 eV Å along [1 0 0] and next to nothing across it. The edge's offset is partly in a direction with less splitting, and parts the levels only as 0.080 Å⁻¹ would at the largest α. The spins keep mostly to one axis, along [1 0 0]. Their component along it makes up 100% of their squared length, with each direction of k weighted by its splitting squared. Rashba's pattern makes up 0% of the spins' squared length, with the same weights.", "Spins at the conduction edge: the band's two branches lie within 1 meV of each other. At the zone-boundary point k = (0.5, 0.5, 0) the level is fourfold, or nearly, so no one linear coefficient describes it."]}, "run_times": {"this_property": ["r²SCAN+SOC single point with band energies (36 atoms, 24 k-points, with a search for the band edges over many further k-points): 3.1 min on 16 vCPUs (AMD EPYC)."]}}